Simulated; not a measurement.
{"formula": "NaIn(TeO3)2", "space_group": "Pbca", "property": "relaxed structure and ground state", "method": {"name": "SCAN", "program": "VASP 6.6.1", "in_general": "The crystal is relaxed with density functional theory in VASP, a plane-wave PAW code, using SCAN, a meta-GGA functional, with spin. DFT starts from a learned potential's guess (PET-MAD or PET-OMat) where that lies near the starting structure, and from the starting structure too where the guess goes far. A few collinear magnetic orders are tried wherever a moment survives, and the relaxation keeps the starting symmetry unless such an order lowers it. All this is at 0 K, for perfectly ordered crystals, without zero-point energy, spin–orbit coupling, a Hubbard U or long-range dispersion forces. VASP gives the energies, forces and stresses, and our own optimiser moves the atoms and the cell, with the stress corrected for the finite cutoff."}, "structure": {"cell": {"a": 8.256, "b": 13.615, "c": 10.64}, "sites": [["Na", "8c", 0.1069, 0.1415, 0.2682], ["In", "8c", 0.2063, 0.0141, 0.0034], ["Te", "8c", 0.0316, 0.0822, 0.7186], ["Te", "8c", 0.1517, 0.7452, 0.017], ["O", "8c", 0.0011, 0.5131, 0.6271], ["O", "8c", 0.0964, 0.7328, 0.6836], ["O", "8c", 0.1026, 0.5329, 0.1336], ["O", "8c", 0.1587, 0.1689, 0.0476], ["O", "8c", 0.1854, 0.5569, 0.8298], ["O", "8c", 0.2348, 0.1382, 0.4762]], "relaxed_in": "SCAN", "starting_structure": "a measured one from the Crystallography Open Database", "before_relaxation": {"space_group": "Pbca", "cell": {"a": 8.265, "b": 13.568, "c": 10.673}, "sites": [["Na", "8c", 0.1225, 0.145, 0.2648], ["In", "8c", 0.2052, 0.013, 0.0023], ["Te", "8c", 0.0307, 0.0799, 0.7187], ["Te", "8c", 0.1513, 0.7446, 0.0192], ["O", "8c", 0.0008, 0.5136, 0.6263], ["O", "8c", 0.1062, 0.7336, 0.6857], ["O", "8c", 0.1076, 0.533, 0.1338], ["O", "8c", 0.1596, 0.1678, 0.0417], ["O", "8c", 0.1824, 0.5548, 0.8313], ["O", "8c", 0.2391, 0.139, 0.4761]]}}, "values": {"volume_Å3_per_atom": 14.95, "density_g_per_cm3": 5.43, "formation_energy_eV_per_atom": -1.478, "band_gap_eV": 3.45, "least_direct_gap_eV": 3.45, "magnetic_order": "none"}, "measured": ["Measured at 298 K: a = 8.265 Å, b = 13.568 Å and c = 10.673 Å (Bae et al., Inorganic Chemistry, 2014; COD 4341254). The relaxed volume is 0.1% smaller. In the measured cell, the relaxed fractional coordinates put every atom within 0.15 Å of its measured place."], "notes_on_the_results": {"notes": ["Relaxed NaIn(TeO₃)₂: space group Pbca, 80 atoms in the primitive cell, 14.95 Å³ per atom, 5.43 g/cm³", "Neighbours: Na has 8 O at 2.41 to 3.16 Å. In has 6 O at 2.12 to 2.20 Å [InO₆ octahedron, angles 77 to 103°]. Te1 and Te2 have 3 O at 1.86 to 1.91 Å [TeO₃ trigonal pyramid]. O1 has 1 Te at 1.91 Å, 2 In at 2.18 and 2.20 Å and 1 Na at 2.73 Å. O2 has 1 Te at 1.86 Å and 2 Na at 2.45 and 3.12 Å. O3 has 1 Te at 1.90 Å, 1 In at 2.12 Å (Te–O–In 116°) and 2 Na at 2.50 and 3.16 Å. O4 and O6 have 1 Te at 1.89 to 1.91 Å, 1 In at 2.15 to 2.19 Å and 1 Na at 2.41 to 2.45 Å. O5 has 1 Te at 1.90 Å, 1 In at 2.13 Å (Te–O–In 133°) and 1 Na at 2.85 Å. The shortest Na–Te distance is 3.26 Å, Na–In 3.41 Å and In–In 3.43 Å.", "Formation energy: −1.478 eV per atom, from bcc Na (space group Im-3m), tetragonal In (space group I4/mmm), trigonal Te (space group P3_121) and O₂ molecules.", "Magnetism: no moments survive from a start with parallel spins.", "Band gap (SCAN): 3.45 eV, direct, at Γ."]}, "run_times": {"this_calculation": ["The learned potential PET-MAD, first guess at the structure, which DFT may not use (80 atoms): 17 s on 4 vCPUs (AMD EPYC).", "VASP, SCAN single point, 2 runs (80 atoms): 58 min (8 k-points, spin-polarised, light settings) and 61 min (24 k-points) on 16 vCPUs (AMD EPYC).", "The learned potential PET-OMat, finite-difference Hessian to precondition DFT's relaxation (80 atoms): 15 s on 4 vCPUs (Intel Xeon).", "VASP, SCAN relaxation (80 atoms, 8 k-points, 5 steps): 65 min on 32 vCPUs (Intel Xeon).", "VASP, SCAN single point with band energies (80 atoms, 12 k-points, bands at 57 k-points): 3.0 h on 16 vCPUs (Intel Xeon).", "Together these used 115 vCPU-hours."]}}